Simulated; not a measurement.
{"formula": "Ni2Ge", "space_group": "P6_3/mmc", "property": "thermal expansion", "method": {"name": "harmonic phonons by finite displacements in r²SCAN", "program": "Our DFT code for the forces and phonopy 4.13 for the interpolation, with our own scripts for the force constants and sums", "known_error": "In our tests of r²SCAN, 11 of 136 crystals with a measured structure had an imaginary mode, and in 7 crystals whose lowest mode was at 20i to 73i cm⁻¹, VASP's lay within 9 cm⁻¹ of it."}, "notes": ["The electrons are smeared by 0.15 eV, which weakens any anomaly that comes from the Fermi surface.", "In a metal an imaginary mode can depend on the functional: in our test on a compound without moments, one of about 70i cm⁻¹ in r²SCAN was a real 75 in PBEsol.", "The k-points can move a metal's low modes far: in our tests a denser mesh raised one by half in one metal, and made a large imaginary one real in another.", "The remaining notes are on the crystal's structure and ground state.", "A real form can lie above another if it is made at high pressure or temperature. DFT can also misrank two forms, as r²SCAN puts rutile above anatase, and hcp Co above bcc."], "caution": "Some of these results are doubtful; see the notes after them.", "values": {"mean_linear_expansion_at_300_K_1e-6_per_K": null}, "structure": {"cell": {"a": 3.979, "c": 5.034}, "sites": [["Ni", "2a", 0, 0, 0], ["Ni", "2c", "1/3", "2/3", 0.25], ["Ge", "2d", "1/3", "2/3", 0.75]], "relaxed_in": "r²SCAN", "starting_structure": "a calculated one from the Materials Project"}, "ground_state": {"method": "r²SCAN", "program": "our DFT code", "energy_above_hull_meV_per_atom": 33, "magnetic_order": "none"}, "notes_on_the_results": {"notes": ["No expansion was calculated, since the quasi-harmonic approximation needs every phonon to be real.", "There are imaginary modes at 1 of the 4 wavevectors that were calculated. The lowest calculated mode is 39i cm⁻¹ at M. It has 81% of its kinetic energy on Ni and 19% on Ge. Ni moves furthest. So the crystal, as calculated, would distort at 0 K, unless zero-point motion prevents it. Heat can make such a structure stable, which harmonic phonons can't show.", "The remaining notes are on the crystal's structure and ground state.", "Another structure of this formula, one from the Materials Project in space group Pnma, lies 30 meV per atom below the crystal."]}, "run_times": {"this_property": ["Our DFT code, r²SCAN single point, 2 runs (6 atoms): 12 s (1,920 k-points) and 13 s (4,200 k-points) on 4 vCPUs (AMD EPYC).", "Our DFT code, r²SCAN single point, 19 runs: from 18 s (6 atoms, 1,920 k-points) to 99 s (12 atoms, 2,100 k-points) on 16 vCPUs, summing to 16 min.", "phonopy, phonon spectrum and thermal properties from given force constants (6 atoms): 1 s on 4 vCPUs (AMD EPYC).", "phonopy, phonon density of states from given force constants (6 atoms): 1 s on 4 vCPUs (AMD EPYC).", "Together these used 4.3 vCPU-hours."]}}